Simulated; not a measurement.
{"formula": "Sc4CoIr2", "space_group": "R-3m", "property": "electric field gradients and quadrupole couplings", "method": {"name": "r²SCAN", "program": "dft", "known_error": "These runs use the DFT code's usual PAW data, as the ground state did."}, "notes": ["The gradients are for atoms at rest. Vzz is the tensor's principal value of largest size. A coupling is the size of eQVzz/h, for the isotope's tabulated quadrupole moment Q (Stone, IAEA, INDC(NDS)-0833, 2021). A site's number counts its element's sites in the structure's order.", "Spin–orbit coupling is left out, which can move the gradients at and beside Ir. In our tests it moved some heavy elements' by next to nothing, and Bi's in Bi₂Se₃ by over half.", "The gradients are those of the magnetic state, whose order, uneven filling of the orbitals or slight distortion can give a site a gradient or an asymmetry that the structure's symmetry forbids. Where it makes a site's atoms differ, the largest is given. An NQR line leaves out the hyperfine field of that order, which would split it.", "The remaining notes are on the crystal's structure and ground state.", "r²SCAN puts the magnetic metals Cr, Fe and Co too low in energy beside many of their compounds, so one that has been made can seem unstable, most of all where that element is among its competing phases.", "r²SCAN can give a metal moments that are too large, or that the real one lacks, and can choose the wrong order."], "caution": "Some of these results are doubtful; see the notes after them.", "values": {"sites": {"Sc1": {"Vzz_1e21_V_per_m2": -1.81, "asymmetry": 0.12, "isotope": "45Sc", "quadrupole_coupling_size_MHz": 9.64, "highest_NQR_line_MHz": 2.06}, "Sc2": {"Vzz_1e21_V_per_m2": 1.77, "asymmetry": 0.22, "isotope": "45Sc", "quadrupole_coupling_size_MHz": 9.41, "highest_NQR_line_MHz": 2.01}, "Co": {"Vzz_1e21_V_per_m2": 0.32, "asymmetry": 0.25, "isotope": "59Co", "quadrupole_coupling_size_MHz": 3.27, "highest_NQR_line_MHz": 0.697}, "Ir": {"Vzz_1e21_V_per_m2": 0.75, "asymmetry": 0.57, "Vzz_axis": "at 58° to its shortest bond (to Sc)", "isotope": "191Ir", "quadrupole_coupling_size_MHz": 14.8, "highest_NQR_line_MHz": 7.8}}}, "structure": {"cell": {"a": 4.502, "c": 21.918}, "sites": [["Sc", "6c", 0, 0, 0.126], ["Sc", "6c", 0, 0, 0.3768], ["Co", "3a", 0, 0, 0], ["Ir", "6c", 0, 0, 0.252]], "relaxed_in": "r²SCAN", "starting_structure": "a calculated one from the Alexandria database"}, "ground_state": {"method": "r²SCAN", "program": "dft", "energy_above_hull_meV_per_atom": 50, "magnetic_order": "antiferromagnetic"}, "notes_on_the_results": {"notes": ["At Ir, a coarser mesh of k-points changes the gradient by 16%.", "By Löwdin's projections in the DFT code, Ir's d orbitals hold 8.21 electrons, and dxy + dx²−y² − (dxz + dyz)/2 − dz² is 0.00, with z along the axis of Vzz. These counts move charge from anions to cations, so they compare only between sites with like neighbours, and to about 0.03 electron. A positive imbalance makes Vzz more positive, but uneven p orbitals, which aren't counted, often outweigh it.", "The gradient at Ir is less sure than the known error says.", "At Sc1, Sc2 and Co, a coarser mesh of k-points may change the gradient by up to a quarter, or by 0.04 × 10²¹ V/m² where it is small.", "The remaining notes are on the crystal's structure and ground state.", "In its magnetic order, a distortion strains the crystal by up to 0.5%, which is averaged out in the structure that is given.", "Spin–orbit coupling takes the ground state's density of states at the Fermi level from 0.56 to 0.67 per eV per atom."]}, "run_times": {"this_property": ["r²SCAN single point with electric field gradients (14 atoms, 686 k-points, spin-polarised): 2.2 min on 16 vCPUs (Intel Xeon).", "r²SCAN single point with electric field gradients on a coarser k-mesh as a check (14 atoms, 336 k-points, spin-polarised): 38 s on 16 vCPUs (Intel Xeon).", "r²SCAN single point, 2 runs (14 atoms, 432 k-points, spin-polarised): 83 to 89 s each on 16 vCPUs (AMD EPYC).", "Together these used 91 vCPU-minutes."]}}